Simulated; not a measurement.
{"formula": "BaAlNbO5", "space_group": "C2/c", "property": "relaxed structure and formation energy", "method": {"name": "r²SCAN", "program": "dft", "known_error": "On oxides and halides in our tests, it missed measured formation enthalpies by 0.07 eV per atom and volumes by 1% on average. Its competing phases and elements may have used any of our builds. Put on one zero, their energies agreed within 0.13 meV per atom in nine of ten, but about one magnetic run in fifty ended in another state."}, "notes": ["A learned potential took the relaxation's first steps, and DFT finished it. No distortion of lower symmetry was looked for, except any that an order of spins or orbitals brings, so the crystal may be unstable against one.", "The hull is built from a list of measured and predicted phases of these elements, in the same method. Most of those were relaxed by a learned potential and then loosely by DFT, which in a few left the potential's cell as it was.", "In our tests the cohesive energies of 22 transition metals missed by 0.4 eV per atom on average, and a compound carries its elements' errors in proportion.", "A label such as O1 counts that element's sites, in the structure's order.", "The formation energy is relative to bcc Ba, fcc Al, bcc Nb and O₂ molecules.", "Our list of phases has no other structure of this formula, so none was compared.", "In a wide-gap oxide of Ti, V, Nb, Ta, Mo or W, the gap in r²SCAN is typically 0 to 15% below the measured edge of absorption, by our tests."], "caution": "Some of these results are doubtful; see the notes after them.", "structure": {"cell": {"a": 7.042, "b": 9.358, "c": 7.524, "beta": 114.39}, "sites": [["Ba", "4e", 0, 0.3321, 0.25], ["Al", "4e", 0, 0.6898, 0.25], ["Nb", "4a", 0, 0, 0], ["O", "4e", 0, 0.0556, 0.25], ["O", "8f", 0.0856, 0.1989, 0.605], ["O", "8f", 0.204, 0.4281, 0.8987]], "relaxed_in": "r²SCAN", "before_relaxation": {"source": "a guess, made by putting other elements into a known structure and scaling its cell", "space_group": "C2/c", "cell": {"a": 7.129, "b": 9.4, "c": 7.699, "beta": 114.85}, "sites": [["Ba", "4e", 0, 0.3304, 0.25], ["Al", "4e", 0, 0.6858, 0.25], ["Nb", "4a", 0, 0, 0], ["O", "4e", 0, 0.0629, 0.25], ["O", "8f", 0.0917, 0.2036, 0.6059], ["O", "8f", 0.1985, 0.4369, 0.9029]]}}, "values": {"formation_energy_eV_per_atom": -3.169, "energy_above_hull_meV_per_atom": 56, "cohesive_energy_eV_per_atom": 6.45, "band_gap_eV": 3.47, "gap_is_direct": false, "least_direct_gap_eV": 3.5, "density_g_per_cm3": 4.96, "volume_Å3_per_atom": 14.11, "magnetic_order": "none", "dimensions_of_bonding": 3, "is_polar": false, "nearest_neighbours_Å": {"Al–O": 1.78, "Nb–O": 1.95, "Ba–O": 2.59}, "neighbours": {"Ba": "11 O (7 at 2.59 to 2.78 and 4 at 3.60 to 3.67 Å), 1 Al at 3.35 Å and 4 Nb (2 at 3.60 and 2 at 3.63 Å) [4 more O at 4.09 to 4.10 Å]", "Al": "4 O (2 at 1.78 and 2 at 1.79 Å) [AlO₄ tetrahedron, angles 104 to 111°]", "Nb": "6 O (2 at 1.95, 2 at 2.01 and 2 at 2.02 Å) [NbO₆ octahedron, angles 86 to 94°]", "O1": "2 Nb at 1.95 Å (149° apart) and 1 Ba at 2.59 Å", "O2": "1 Al at 1.78 Å, 1 Nb at 2.01 Å (Al–O–Nb 131°) and 2 Ba at 2.68 and 2.78 Å", "O3": "1 Al at 1.79 Å, 1 Nb at 2.02 Å (Al–O–Nb 152°) and 3 Ba (1 at 2.65, 1 at 3.60 and 1 at 3.67 Å)"}, "shortest_distances_of_other_pairs_Å": {"Al–Nb": 3.46, "Nb–Nb": 3.76}, "lowest_mixture_of_other_formulas": [{"formula": "Ba5Nb4O15", "space_group": "P-3m1", "share_of_atoms": 0.391, "formation_energy_eV_per_atom": -3.21, "structure_is_from": "the Materials Project"}, {"formula": "Ba7Al64O103", "space_group": "P-62m", "share_of_atoms": 0.34, "formation_energy_eV_per_atom": -3.324, "structure_is_from": "the Materials Project"}, {"formula": "BaNb2O6", "space_group": "P2_1/c", "share_of_atoms": 0.27, "formation_energy_eV_per_atom": -3.121, "structure_is_from": "the Materials Project"}], "energy_above_that_mixture_meV_per_atom": 56}, "notes_on_the_results": {"notes": ["In a separate calculation of its elastic constants at 0 K, a strain lowered the structure's energy, so it came out mechanically unstable. These values are for it undistorted.", "Through its 11 O, Ba shares faces with 2 Nb, edges with 6 Ba, 5 Al and 2 Nb, and corners with 4 Ba and 2 Nb. Through its 4 O, Al shares edges with 5 Ba, and corners with 4 Nb. Through its 6 O, Nb shares faces with 2 Ba, edges with 2 Ba, and corners with 2 Ba, 4 Al and 2 Nb (Nb–O–Nb 149°).", "No moments survive from a start with parallel spins.", "The band gap is indirect, from a point near k = (0.46, 0.01, −0.13) to the zone-boundary point k = (0.5, 0.5, 0). The least direct gap lies at a point near k = (0.41, 0, 0). Here k is in the reciprocal axes of the conventional cell."]}, "run_times": {"relaxation_and_ground_state": ["The learned potential PET-MAD, first guess at the structure, which DFT may not use (16 atoms): 15 s on 4 vCPUs (AMD EPYC).", "r²SCAN single point (16 atoms, 45 k-points, spin-polarised): 20 s on 4 vCPUs (AMD EPYC).", "r²SCAN single point (16 atoms, 180 k-points): 10 s on 16 vCPUs (AMD EPYC).", "r²SCAN relaxation (16 atoms, 45 k-points, 5 steps): 7 s on 16 vCPUs (AMD EPYC).", "r²SCAN single point with band energies, 2 runs (16 atoms, 45 k-points): 7 s (bands at 49 k-points) and 9 s (bands at 120 k-points) on 16 vCPUs (AMD EPYC).", "r²SCAN single point with band energies (16 atoms, 45 k-points, bands at 34 k-points): 16 s on 4 vCPUs (AMD EPYC).", "Together these used 12 vCPU-minutes."]}}